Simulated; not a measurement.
{"formula": "KBr", "space_group": "Fm-3m", "property": "a first look at the phonon spectrum and its stability", "method": {"name": "harmonic phonons in a learned potential, starting from the crystal as relaxed in r²SCAN+rVV10", "program": "the learned potential PET-OMAD", "settings": {"potential": "PET-OMAD"}, "run_in": "PET-OMAD", "by_quantity": ["standard entropy: PET-OMAD, harmonic, on a structure that the potential relaxed and DFT didn't, at 298 K", "heat capacity: PET-OMAD, harmonic, at constant volume, on a structure that the potential relaxed and DFT didn't, at 298 K", "highest phonon at Γ without LO–TO splitting: PET-OMAD, harmonic, on a structure that the potential relaxed and DFT didn't"], "in_general": "The potential, and not DFT, relaxes the crystal. Force constants come from moving each atom in a supercell. A potential has no electric fields or spins, so the LO–TO splitting is missing. In PET-MAD, 14 of 217 non-magnetic crystals known at room temperature have imaginary modes, and nine in ten of the stable ones' entropies lie within 8% of measured ones (CRC Handbook; Robie and Hemingway, 1995). The potential gives the forces, and no DFT is run. Our own scripts relax the crystal, and find the force constants and frequencies at the calculated wavevectors. phonopy interpolates, and the scripts sum over its modes."}, "notes": ["Dispersion: every mode's frequency in cm⁻¹ along three lines from Γ, in the reciprocal axes of the conventional cell, up to the wave that doubles the primitive cell. A point with * is interpolated."], "structure": {"cell": {"a": 6.54}, "sites": [["K", "4a", 0, 0, 0], ["Br", "4b", 0.5, 0.5, 0.5]], "relaxed_in": "r²SCAN+rVV10", "starting_structure": "a measured one from the Crystallography Open Database"}, "values": {"has_no_imaginary_phonon_by_a_learned_potential": true, "lowest_optical_phonon_at_Γ_(negative_if_imaginary)_by_a_learned_potential_in_cm⁻¹": 110, "highest_phonon_at_Γ_without_the_LO_shift_by_a_learned_potential_in_cm⁻¹": 110, "lowest_phonon_among_the_waves_that_double_the_cell_(negative_if_imaginary)_by_a_learned_potential_in_cm⁻¹": 39, "most_imaginary_phonon_(negative_or_0_if_there_is_none)_by_a_learned_potential_in_cm⁻¹": 0, "top_of_the_phonon_spectrum_by_a_learned_potential_in_cm⁻¹": 152, "mean_phonon_frequency_by_a_learned_potential_in_cm⁻¹": 87, "ratio_of_the_lowest_phonon_gap's_upper_edge_to_its_lower_(1_if_there_is_no_gap)_by_a_learned_potential": 1.07, "zero-point_energy_by_a_learned_potential_in_meV_per_atom": 16.1, "vibrational_entropy_at_298_K_by_a_learned_potential_in_J/(K·mol_of_atoms)": 48.9, "harmonic_heat_capacity_at_298_K_by_a_learned_potential_in_J/(K·mol_of_atoms)": 24.5}, "notes_on_the_results": {"notes": ["Harmonic phonons in the learned potential PET-OMAD, which learned PBEsol, from moving each atom in a supercell at least 22 Å across. The potential itself relaxed the crystal, to 34.97 Å³ per atom, and every value here is for that structure, which DFT didn't relax. The potential has no electric fields, so a polar insulator's LO–TO splitting is missing, and the top of its spectrum may be too low.", "Stability: no mode is imaginary at the wavevectors that were calculated, and the interpolation finds none between them, though it can miss a weak instability to a uniform strain.", "At Γ the optical modes are at 110 (×3) cm⁻¹. The whole spectrum's top is 152 cm⁻¹.", "On the zone's boundary, where a wave doubles the cell, the lowest mode at each point is 39 cm⁻¹ at X and 67 cm⁻¹ at L. The softest has 72% of its kinetic energy on Br and 28% on K, and moves the atoms mostly across the wavevector. Br moves furthest.", "Branches, with each element's share of their kinetic energy: 3 from 0 to 88 cm⁻¹ (82% Br, 18% K); 3 from 94 to 152 cm⁻¹ (82% K, 18% Br). The gap between them is 6 cm⁻¹ wide, and the frequency of its upper edge is 1.07 times that of its lower edge.", "The mean frequency is 87 cm⁻¹. By element it is 103 for K and 70 for Br. At 298 K the root-mean-square displacement along one axis is 0.172 Å for K and 0.171 Å for Br.", "The zero-point energy is 16.1 meV per atom, and the vibrational free energy, with it, is −73 meV per atom at 298 K, −256 at 600 K and −559 at 1000 K. At 298 K the entropy is 48.9 and the heat capacity at constant volume 24.5 J/(K·mol of atoms), which is 98% of 3R. These leave out anharmonicity, thermal expansion and any part of the electrons or spins.", "Along (ζ, 0, 0), ζ = 0: 0 (×3), 110 (×3); ζ = 1/4*: 20 (×2), 42, 112 (×2), 133; ζ = 1/2: 29 (×2), 77, 112 (×2), 129; ζ = 3/4*: 37 (×2), 81, 112 (×2), 117; ζ = 1: 39 (×2), 69, 113 (×2), 119.", "Along (ζ, ζ, 0), ζ = 0: as above; ζ = 1/4: 24, 41, 51, 104, 111, 149; ζ = 1/2: 46, 67, 81, 94, 114, 130; ζ = 3/4: 53, 63, 67, 106, 117, 117; ζ = 1: 39 (×2), 69, 113 (×2), 119.", "Along (ζ, ζ, ζ), ζ = 0: as above; ζ = 1/8*: 24 (×2), 30, 109 (×2), 135; ζ = 1/4*: 44 (×2), 55, 105 (×2), 152; ζ = 3/8*: 60 (×2), 80, 98 (×2), 143; ζ = 1/2: 67 (×2), 88, 94 (×2), 141."]}, "run_times": {"this_calculation": ["The learned potential PET-OMAD, relaxation, and finite-displacement phonons in a supercell (256 atoms, 12 displacements): 17 s on 4 vCPUs (AMD EPYC).", "phonopy, phonon spectrum and thermal properties from given force constants (2 atoms): 2 s on 4 vCPUs (AMD EPYC).", "phonopy, phonon dispersion from given force constants (2 atoms): 2 s on 4 vCPUs (AMD EPYC).", "Together these used 84 vCPU-seconds."]}}